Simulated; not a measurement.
{"series": "on α-cristobalite SiO₂(101) with 4.9 single silanols per nm²: first SiMe₂(NMe₂)₂ binds at O–H and loses NMe₂ as HNMe₂; and in this step the radical OH replaces the grafted group's L, which leaves as a radical", "what_changes": "which ligand L reacts", "about": "These values are gathered from the members' own records, and the series may have further members that aren't given here. A pair of members is compared in the methods that have both. The methods disagree on it if two put it in opposite orders, each by more than any stated margin, and it's otherwise too close to tell if one is within that margin. Signs are counted likewise. A percentage is null where the mean size is within the margin. Agreement between methods doesn't show that they're right.", "quantities": [{"quantity": "the reaction energy, in eV", "methods_and_checks": ["Plane-wave PAW DFT on slabs in the DFT code, with no zero-point terms. A learned potential proposed the structures, r²SCAN+rVV10 converged them, and any other method is a single point on those. This sort of step hasn't been checked against measurements. Where 17 of our saddles' energies from the gas were set against experiments, mostly for small molecules on silicon and metals, r²SCAN+rVV10 was off by 0.38 eV on average (70% of their mean size), and too low in 16. On the same structures the error was 0.30 eV (55%) in rev-vdW-DF2, 0.28 eV (51%) in RPBE. RPBE has no dispersion term, so can put a state that dispersion binds, as it does a large adsorbed molecule, far too high. The methods' agreement is therefore also counted without it."], "members": [{"member": "Me", "note": "Its own record lists a doubt.", "r²SCAN+rVV10": -2.0, "HSE06-D3(BJ)": -1.81, "rev-vdW-DF2": -1.9, "RPBE": -1.76, "ωB97M-V": -1.9}, {"member": "NMe₂", "r²SCAN+rVV10": -1.61, "HSE06-D3(BJ)": -1.5, "rev-vdW-DF2": -1.58, "RPBE": -1.91, "ωB97M-V": -1.5}], "agreement": {"margin": 0.03, "all methods but RPBE": {"on_each_member's_sign": {"agree": 2, "disagree": 0}, "on_each_pair's_order": {"agree": 1, "disagree": 0}}, "all methods": {"on_each_member's_sign": {"agree": 2, "disagree": 0}, "on_each_pair's_order": {"agree": 0, "disagree": 1}}, "HSE06-D3(BJ) against r²SCAN+rVV10": {"on_each_member's_sign": {"agree": 2, "disagree": 0}, "on_each_pair's_order": {"agree": 1, "disagree": 0}, "mean_difference": 0.15, "mean_absolute_difference_as_percent_of_the_mean_size": 8.3, "mean_absolute_difference_in_changes_between_members_as_percent_of_their_mean_size": 20.5}, "rev-vdW-DF2 against r²SCAN+rVV10": {"on_each_member's_sign": {"agree": 2, "disagree": 0}, "on_each_pair's_order": {"agree": 1, "disagree": 0}, "mean_difference": 0.065, "mean_absolute_difference_as_percent_of_the_mean_size": 3.6, "mean_absolute_difference_in_changes_between_members_as_percent_of_their_mean_size": 17.9}, "ωB97M-V against r²SCAN+rVV10": {"on_each_member's_sign": {"agree": 2, "disagree": 0}, "on_each_pair's_order": {"agree": 1, "disagree": 0}, "mean_difference": 0.105, "mean_absolute_difference_as_percent_of_the_mean_size": 5.8, "mean_absolute_difference_in_changes_between_members_as_percent_of_their_mean_size": 2.6}, "RPBE against r²SCAN+rVV10": {"on_each_member's_sign": {"agree": 2, "disagree": 0}, "on_each_pair's_order": {"agree": 0, "disagree": 1}, "mean_difference": -0.03, "mean_absolute_difference_as_percent_of_the_mean_size": 15.0, "mean_absolute_difference_in_changes_between_members_as_percent_of_their_mean_size": 138.5}}}]}